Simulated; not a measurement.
{"formula": "Zr2Pd2GaSb", "space_group": "I-42d", "property": "effective masses", "method": {"name": "r²SCAN without spin–orbit coupling or phonons, as the bare bands' conductivity masses, averaged over each edge's carriers at 300 K", "program": "The DFT code and BoltzTraP2 26.3.1", "known_error": "In our tests against HSE06 with spin–orbit coupling, r²SCAN's mean masses were 8% off for the electrons of 12 semiconductors and 13% off for the holes of nine, which were mostly too light."}, "notes": ["A carrier's mass is the harmonic mean over directions.", "The distance to the next band is the least at one k-point, among the states within 0.1 eV of the edge.", "Spin–orbit coupling on its heavy atoms can change the masses markedly.", "Spin–orbit coupling splits a degenerate valence top, and can make the holes' density-of-states mass lighter.", "The remaining notes are on the crystal's structure and ground state.", "In an intermetallic compound, boride, carbide or silicide of a transition metal, the gap in r²SCAN can be too wide as well as too narrow."], "structure": {"cell": {"a": 6.266, "c": 12.507}, "sites": [["Zr", "8c", 0, 0, 0.2441], ["Pd", "8d", 0.246, 0.25, 0.125], ["Ga", "4a", 0, 0, 0], ["Sb", "4b", 0, 0, 0.5]], "relaxed_in": "r²SCAN", "starting_structure": "a calculated one from the Open Quantum Materials Database"}, "values": {"electron_mass_mₑ": 0.68, "electron_masses_by_direction_mₑ": {"in the ab plane": 0.62, "along c": 0.84}, "electron_density_of_states_mass_mₑ": 1.1, "effective_density_of_conduction_states_at_300_K_per_cm3": 2.9e+19, "conduction_bottom_at": "Γ", "distance_to_the_next_conduction_band_eV": 0.0, "hole_mass_mₑ": 1.0, "hole_masses_by_direction_mₑ": {"in the ab plane": 0.99, "along c": 1.1}, "hole_density_of_states_mass_mₑ": 3.6, "effective_density_of_valence_states_at_300_K_per_cm3": 1.7e+20, "valence_top_at": "Γ", "distance_to_the_next_valence_band_eV": 0.0}, "ground_state": {"method": "r²SCAN", "program": "dft", "energy_above_hull_meV_per_atom": 0, "magnetic_order": "none"}, "notes_on_the_results": {"notes": ["Three bands meet at the valence top."]}, "run_times": {"this_property": ["r²SCAN single point with band energies, 2 runs (12 atoms, 5×5×5 k-mesh): 20 s (bands at 1 k-point) and 28 s (bands at 27 k-points) on 4 vCPUs (AMD EPYC).", "r²SCAN single point with band energies, 5 runs (12 atoms, 5×5×5 k-mesh): from 21 s (bands at 130 k-points) to 31 s (bands at 320 k-points) on 16 vCPUs (AMD EPYC), summing to 2.2 min.", "BoltzTraP2, band interpolation and Boltzmann transport (12 atoms, 9 bands, 634 irreducible k-points): 12 s on 4 vCPUs (Intel Xeon).", "Together these used 40 vCPU-minutes."]}}